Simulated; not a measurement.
{"formula": "CsSrF3", "space_group": "Pm-3m", "property": "electronic permittivity and Born charges", "method": {"name": "HSE06 perturbation theory, with the ions held, on the structure from r²SCAN", "program": "dft", "known_error": "In our tests of HSE06 on 19 crystals without moments, the electronic permittivity was typically 2% from the measured one, and at worst 35% too low."}, "notes": ["The indices and the reflectance, at normal incidence, hold well below the gap and above the vibrations, and the polarisability is by Clausius and Mossotti's relation.", "Tensors have x along a and y in the plane of a and b, and a Born tensor is that of the atom at its site's listed position, with a row for each direction of the field.", "The structure's stability wasn't tested in HSE06.", "The remaining notes are on the crystal's structure and ground state.", "The gap of a halide in r²SCAN is typically 25 to 35% too narrow, by our tests."], "structure": {"cell": {"a": 4.763}, "sites": [["Cs", "1a", 0, 0, 0], ["Sr", "1b", 0.5, 0.5, 0.5], ["F", "3c", 0, 0.5, 0.5]], "relaxed_in": "r²SCAN", "starting_structure": "a calculated one from the Materials Project"}, "values": {"electronic_permittivity": 2.11, "refractive_index": 1.45, "principal_refractive_indices": [1.452, 1.452, 1.452], "birefringence": 0.0, "reflectance_below_the_gap": 0.034, "electronic_polarisability_Å3_per_formula_unit": 6.96, "electronic_permittivity_tensor": [[2.11, 0, 0], [0, 2.11, 0], [0, 0, 2.11]], "born_charges_e": [{"site": "Cs", "mean": 1.28}, {"site": "Sr", "mean": 2.43}, {"site": "F", "mean": -1.24, "tensor": [[-1.65, 0, 0], [0, -1.03, 0], [0, 0, -1.03]]}]}, "ground_state": {"method": "r²SCAN", "program": "dft", "energy_above_hull_meV_per_atom": 18, "magnetic_order": "none"}, "run_times": {"this_property": ["HSE06 single point (5 atoms, 3×3×3 k-mesh): 7 s on 16 vCPUs (Intel Xeon).", "HSE06 DFPT permittivity and Born charges with their ground state (5 atoms, 3×3×3 k-mesh, further k-points of its own for the field's response): 11 s on 16 vCPUs (AMD EPYC).", "Together these used 4.8 vCPU-minutes."]}}